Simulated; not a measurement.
{"formula": "Tb3Tl5", "space_group": "Cmcm", "property": "Bader charges", "method": {"name": "r²SCAN, with Bader's analysis of the density", "program": "our DFT code", "known_error": "In our tests on ten compounds of lanthanides with 4f in the core, our DFT code's charge on the lanthanide was 0.03 to 0.08 e higher than VASP's, and no other element's differed by more."}, "notes": ["Sites are numbered by element in the order of the structure's list, and are given only where an element's atoms differ by 0.05 e or more.", "A Bader charge is not an oxidation state: in a salt it's usually smaller, and in an alloy it also counts how the atoms share the space.", "Our own script averages the atoms' charges, and gives any maximum of the density on a bond between two like atoms of a non-metal or metalloid to those atoms.", "Electrons between the atoms, as in an electride, count as an atom's unless the density has a maximum there.", "The values leave out spin–orbit coupling.", "The remaining notes are on the crystal's structure and ground state.", "Tb is calculated as trivalent, with its 4f electrons held in the core, so their moment and levels are left out. Its PAW file is pslibrary's, regenerated with an added f projector that was set by agreement with VASP.", "The ground state's values with spin–orbit coupling are our DFT code's without it, plus the changes that VASP finds in r²SCAN, since our DFT code can't add it with our PAW files that hold 4f electrons in the core."], "structure": {"cell": {"a": 10.028, "b": 8.118, "c": 10.469}, "sites": [["Tb", "4c", 0, 0.1184, 0.25], ["Tb", "8e", 0.2954, 0, 0], ["Tl", "4c", 0, 0.505, 0.25], ["Tl", "8f", 0, 0.1956, 0.5389], ["Tl", "8g", 0.22, 0.7928, 0.25]], "relaxed_in": "r²SCAN", "starting_structure": "a calculated one from the Materials Project"}, "values": {"mean_charges_e": {"Tb": 1.46, "Tl": -0.87}, "charges_of_unlike_sites_e": {"Tl1": -0.63, "Tl2": -0.93, "Tl3": -0.94}, "mean_basin_volumes_Å3": {"Tb": 19.9, "Tl": 30.7}}, "ground_state": {"method": "r²SCAN", "program": "our DFT code", "energy_above_hull_meV_per_atom": 0, "magnetic_order_without_4f_moments": "none"}, "run_times": {"this_property": ["Our DFT code, r²SCAN single point with Bader charges (16 atoms, 216 k-points): 21 s on 16 vCPUs (AMD EPYC)."]}}